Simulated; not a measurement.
{"formula": "C26H39Cl2DyN2O4", "space_group": "C2", "property": "band gap", "method": {"name": "HSE06, without phonons or spin–orbit coupling", "program": "our DFT code", "known_error": "In our tests on crystals of molecules or rare-gas atoms, HSE06's gap was 2 to 4.6 eV narrower than our G₀W₀'s and 3.8 narrower than one measured band gap, though 0.3 above one edge of absorption."}, "notes": ["Real 4f levels can lie within the gap, and absorb light below it.", "Coordinates of k are in the reciprocal axes of the conventional cell.", "The remaining notes are on the crystal's structure and ground state.", "Dy is calculated as trivalent, with its 4f electrons held in the core, so their moment and levels are left out. Its PAW file is pslibrary's, regenerated with an added f projector that was set by agreement with VASP."], "structure": {"cell": {"a": 10.974, "b": 14.4, "c": 8.363, "beta": 94.62}, "sites": [["N", "4c", 0.1002, -0.0028, 0.7703], ["H", "2a", 0, 0.6282, 0], ["H", "4c", 0.017, 0.1866, 0.3652], ["H", "4c", 0.033, 0.5199, 0.1816], ["H", "4c", 0.0685, 0.2818, 0.2557], ["H", "4c", 0.0586, 0.6516, 0.3797], ["H", "4c", 0.0688, 0.3758, 0.6198], ["H", "4c", 0.0957, 0.713, 0.7857], ["H", "4c", 0.0943, 0.325, 0.9888], ["H", "4c", 0.1036, 0.9491, 0.4285], ["H", "4c", 0.1134, 0.4358, 0.3002], ["H", "4c", 0.1189, 0.0894, 0.577], ["H", "4c", 0.1204, 0.5701, 0.5214], ["H", "4c", 0.1467, 0.2803, 0.5441], ["H", "4c", 0.163, 0.466, 0.11], ["H", "4c", 0.2017, 0.6721, 0.4868], ["H", "4c", 0.2122, 0.2397, 1.0203], ["H", "4c", 0.2375, 0.3882, 0.8153], ["H", "4c", 0.2231, 0.6201, 0.2019], ["H", "4c", 0.2094, 0.777, 0.2345], ["H", "4c", 0.2379, 0.4366, 0.518], ["Dy", "2a", 0, 0.0662, 0], ["C", "2a", 0, 0.7033, 0], ["C", "2a", 0, 0.899, 0], ["C", "4c", 0.0129, 0.2436, 0.7142], ["C", "4c", 0.0509, 0.8482, 0.8799], ["C", "4c", 0.0527, 0.7511, 0.878], ["C", "4c", 0.1006, 0.9073, 0.7597], ["C", "4c", 0.1093, 0.3084, 0.651], ["C", "4c", 0.1245, 0.4933, 0.217], ["C", "4c", 0.1432, 0.6187, 0.4279], ["C", "4c", 0.15, 0.2737, 0.9307], ["C", "4c", 0.1689, 0.0326, 0.6393], ["C", "4c", 0.1738, 0.9481, 0.5285], ["C", "4c", 0.2096, 0.3165, 0.7908], ["C", "4c", 0.2053, 0.5696, 0.2953], ["O", "4c", 0.0701, 0.2028, 0.8584], ["O", "4c", 0.1485, 0.87, 0.6322], ["Cl", "4c", 0.2061, 0.0769, 0.1782]], "relaxed_in": "r²SCAN+rVV10", "starting_structure": "a measured one from the Crystallography Open Database"}, "values": {"band_gap_eV": 4.02, "gap_type": "direct", "valence_top_at": "Γ", "conduction_bottom_at": "Γ", "least_direct_gap_eV": 4.02}, "ground_state": {"method": "r²SCAN+rVV10", "program": "our DFT code", "energy_above_hull_meV_per_atom": 180, "band_gap_eV": 3.01, "magnetic_order_without_4f_moments": "none"}, "notes_on_the_results": {"notes": ["The valence bands are as high at the zone-boundary point k = (0, 0, 0.5), to within 0.01 eV.", "The conduction bands are as low at a point near k = (0.5, 0, 0.25), to within 0.01 eV.", "The remaining notes are on the crystal's structure and ground state.", "Its volume ends 6% smaller than in the measured structure from which it began. The calculation leaves out thermal and zero-point expansion."]}, "run_times": {"this_property": ["Our DFT code, HSE06 single point with band energies (74 atoms, 8 k-points, bands at 4 k-points): 3.4 min on 16 vCPUs (AMD EPYC)."]}}